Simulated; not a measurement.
{"fragment": "B", "formula": "B", "face": "Cu(111)", "about": "Part of a network of reactions for the thermal atomic layer deposition of Cu on itself. The slab was cut from the crystal at rev-vdW-DF2's lattice (a = 3.608 Å), and is 6.2 Å thick, with its lowest 50% of atoms held. In rev-vdW-DF2's tests of this slab with Cl, CO and an adatom, a finer k-mesh than the energies' moved an energy of adsorption by up to 0.02 eV (1.4%), a wider cell (where the site was the same) by 0.03 eV (2.2%), and more held layers by 0.04 eV (3.0%), where the percentages are of those energies' mean size.", "method": "Plane-wave PAW DFT. rev-vdW-DF2 made the structures and vibrations, from starts that learned potentials proposed, and r²SCAN+rVV10, optB88-vdW and RPBE are single points on those structures. optB88-vdW is close kin to rev-vdW-DF2, so their agreement shows little, and RPBE has no dispersion, so it binds large fragments too weakly. A star marks what is adsorbed. Each fragment is alone in its cell on a clean face, where a film that grows is crowded and rough. Energies are electronic, with no zero-point energy unless they say so. The slab is Cu64, with its lowest 32 atoms held, in a cell of 0.90 nm² by 20 Å, with a dipole correction. Its k-mesh is 2×2 shifted for structures and 4×4 shifted for energies, which are extrapolated from a Gaussian smearing of 0.2 eV. Each energy had a search for lower electronic states. rev-vdW-DF2's also tested for a magnet, and the other methods have spin only where it found one. Free molecules and solids were relaxed in rev-vdW-DF2 too, in cells and meshes of their own, and each method has one cutoff for them and the slab. Atoms count as bonded within 1.22 times the sum of their covalent radii plus 0.1 Å, and hollows of different stacking aren't told apart. Wavenumbers are with the slab held still, so by the reduced mass the stretch of a bond to one of its atoms is too low, by up to about half where that atom is much the lighter.", "search": "The learned potential PET-MAD relaxed 32 starts, which were made by docking it at random sites. Another learned potential relaxed 48 more starts. DFT relaxed 4 of the proposed structures.", "known_errors": ["Against 9 binding energies of H, O and small molecules on Ru, Rh and Ir, derived from measurements, the mean absolute error was 0.33 eV (29% of the mean size) in rev-vdW-DF2, 0.49 (43%) in r²SCAN+rVV10, 0.33 (29%) in optB88-vdW and 0.29 (25%) in RPBE. In rev-vdW-DF2, all of them were too strong. RPBE's error is mostly that of NH₃ and two alkanes, which it binds too weakly or not at all. In rev-vdW-DF2, 7 differences between them of over 0.2 eV (0.61 on average) were 25% off, and 100% had the right sign. So rev-vdW-DF2 missed our pass mark (0.2 eV and 25%, with differences under 50% off and 85% right in sign). Trends between faces are barely tested. No measured case had a halogen, a precursor or a large ligand, or was on Mo or a compound.", "No measured case had B, Si, P, a bare cluster or a C–C scission, and the error in an energy of formation grows with each atom.", "A random 75 early fragments were searched again, about three times as hard and from another seed. In rev-vdW-DF2 that found a state over 0.1 eV lower (3% of a mean formation energy) in 6 of them, by at most 0.8 eV. The larger ones among them had had about 50 to 65 starts on PET-MAD, where later ones have 112."], "formation_energy_eV": {"reaction": "BH3(g) → B* + 1.5 H2(g)", "rev-vdW-DF2": 0.87, "r²SCAN+rVV10": 0.76, "optB88-vdW": 1.01, "RPBE": 1.16, "range": "0.40 eV, 42% of their mean size (0.25 eV without RPBE)", "signs": "agree"}, "in_rev-vdW-DF2": {"bonded": "B to 4 Cu", "bonds_to_the_slab_Å": {"B1–Cu(s)": [1.88, 1.88, 2.15, 2.18]}, "bader_charge_e": -0.08, "work_function_eV": {"clean": 5.02, "with_it": 5.1}, "d_band_centre_of_the_bonded_atoms_when_clean_eV": -2.44, "largest_move_of_a_slab_atom_Å": 0.31, "wavenumbers_cm-1": "239 452 608", "poses_and_their_eV_above_it_on_the_structures_mesh": [["B to 4 Cu", 0.0], ["B to 3 Cu", 0.02]], "structure_Å": "B1 0.00 0.00 0.99; Cu(s) -0.01 -2.01 0.15; Cu(s) -1.57 -0.02 -0.04; Cu(s) 1.56 -0.04 -0.05; Cu(s) 0.00 1.99 0.17"}, "run_times": ["a search for a fragment's poses with the learned potential PET-MAD (65 atoms): 59 s on 16 vCPUs (Intel Xeon).", "relaxations with a learned potential, and not DFT (65 atoms): 3 s on one shared H100.", "rev-vdW-DF2 relaxation of a slab, 5 runs (64 to 65 atoms): 29 to 102 s each on 16 vCPUs (AMD EPYC, Intel Xeon).", "rev-vdW-DF2 single point on a slab, with a search for lower electronic states, 4 runs (64 to 65 atoms): 17 to 555 s each on 16 vCPUs (AMD EPYC, Intel Xeon).", "r²SCAN+rVV10 single point on a slab, with a search for lower electronic states, 2 runs (64 to 65 atoms): 135 to 232 s each on 16 vCPUs (AMD EPYC, Intel Xeon).", "optB88-vdW single point on a slab, with a search for lower electronic states, 2 runs (64 to 65 atoms): 34 to 35 s each on 16 vCPUs (AMD EPYC).", "RPBE single point on a slab, with a search for lower electronic states, 2 runs (64 to 65 atoms): 31 to 35 s each on 16 vCPUs (AMD EPYC).", "rev-vdW-DF2 force constants of an adsorbate by finite differences in the DFT code (65 atoms): 88 s on 16 vCPUs (AMD EPYC)."]}